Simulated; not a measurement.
{"formula": "Na3MnCr3S8", "space_group": "R-3m", "property": "band gap", "method": {"name": "HSE06, without phonons or spin–orbit coupling", "program": "dft", "known_error": "In our tests on 44 magnetic insulators of 3d metals, HSE06 missed the measured gap, mostly an edge of absorption, by 0.7 eV on average, and was usually too wide."}, "notes": ["The least direct gap is taken within one spin.", "HSE06 can open a false gap in a magnetic chalcogenide, pnictide or intermetallic compound of V, Cr, Fe, Co or Ni that is really a metal, or make a real gap far too wide: in one of our tests three times the measured one.", "Coordinates of k are in the reciprocal axes of the conventional cell.", "The remaining notes are on the crystal's structure and ground state.", "r²SCAN can choose the wrong magnetic order, or give one to a crystal that really has none."], "caution": "The crystal's structure or ground state is in some doubt; see the notes after the results.", "structure": {"cell": {"a": 7.044, "c": 19.684}, "sites": [["Na", "9d", 0.5, 0, 0.5], ["Mn", "3a", 0, 0, 0], ["Cr", "9e", 0.5, 0, 0], ["S", "6c", 0, 0, 0.2666], ["S", "18h", 0.1645, 0.8355, 0.0653]], "relaxed_in": "r²SCAN", "starting_structure": "a calculated one from the Alexandria database"}, "values": {"band_gap_eV": 0.83, "gap_type": "indirect", "valence_top_at": "Γ", "conduction_bottom_at": "zone-boundary point k = (0, 0.5, 1)", "least_direct_gap_eV": 1.4, "least_direct_gap_at": "zone-boundary point k = (0, 0.5, 1)"}, "ground_state": {"method": "r²SCAN", "program": "dft", "energy_above_hull_meV_per_atom": 0, "band_gap_eV": 0.67, "magnetic_order": "ferromagnetic", "kind_of_order_is_decided_in_this_method": false}, "notes_on_the_results": {"notes": ["Both edges belong to the majority spin.", "The remaining notes are on the crystal's structure and ground state.", "The magnetic order is undecided, since the lowest states are too close to rank with confidence.", "The gap depends on the order: in r²SCAN and on the same k-points, another state, with opposed spins and no net moment, has a gap that is 0.21 eV wider."]}, "run_times": {"this_property": ["HSE06 single point with band energies, 2 runs (15 atoms, 3×3×3 k-mesh, bands at 4 k-points, spin-polarised): 67 to 71 s each on 16 vCPUs (Intel Xeon).", "PBEsol+U single point, 6 runs (15 atoms, 2×2×2 k-mesh, spin-polarised): 9 to 12 s each on 4 vCPUs (Intel Xeon), summing to 67 s.", "PBEsol+U search for the lowest filling of the orbitals (15 atoms, 2×2×2 k-mesh, spin-polarised, light settings): 14 s on 4 vCPUs (Intel Xeon).", "Together these used 42 vCPU-minutes."]}}